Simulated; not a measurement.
{"formula": "Y5Co2O12", "space_group": "P1", "property": "effective masses", "method": {"name": "r²SCAN+U without spin–orbit coupling or phonons, as the bare bands' conductivity masses, averaged over each edge's carriers at 300 K", "program": "The DFT code and BoltzTraP2 26.3.1"}, "notes": ["A carrier's mass is the harmonic mean over directions.", "The distance to the next band is the least at one k-point, among the states within 0.1 eV of the edge.", "The moments are held in their order, which a real crystal may have lost at 300 K. Another order, even of nearly the same energy, can halve or double a heavy mass.", "Values are capped at 50 mₑ. A heavier mass is only rough, and the interpolation's noise can make it far too light.", "These masses can depend strongly on the U, and with the same U two codes differed by a quarter in one of our tests. Real carriers in such a crystal may hop as small polarons, which are left out.", "The remaining notes are on the crystal's structure and ground state.", "In our tests on oxides, the gap in r²SCAN with a U missed measured ones by 0.5 eV on average, and was about as often too wide as too narrow.", "r²SCAN+U can choose the wrong magnetic order, or give one to a crystal that really has none.", "With a U, an order of the d orbitals can distort a crystal far more than it really does."], "caution": "Some of these results are doubtful; see the notes after them.", "values": {"electron_mass_mₑ": 39, "electron_masses_by_direction_mₑ": {"at 8° from [111]": 19, "at 17° from [1−1−1]": "over 50", "at 10° from [11−1]": "over 50"}, "electron_density_of_states_mass_mₑ": 16, "effective_density_of_conduction_states_at_300_K_per_cm3": 1.6e+21, "distance_to_the_next_conduction_band_of_its_spin_eV": 0.27, "hole_mass_mₑ": 5.4, "hole_masses_by_direction_mₑ": {"at 15° from a": 2.4, "at 17° from the normal to the ab plane": 11, "at 10° from the normal to the ac plane": 21}, "hole_density_of_states_mass_mₑ": 6.5, "effective_density_of_valence_states_at_300_K_per_cm3": 4.2e+20, "distance_to_the_next_valence_band_of_its_spin_eV": 0.11}, "structure": {"cell": {"a": 5.716, "b": 6.695, "c": 7.147, "alpha": 105.46, "beta": 90.1, "gamma": 115.22}, "sites": [["Y", "1a", 0, 0, 0], ["Y", "1a", 0.0016, 0.9947, 0.4781], ["Y", "1a", 0.3071, 0.6119, 0.1426], ["Y", "1a", 0.6125, 0.2241, 0.2872], ["Y", "1a", 0.617, 0.227, 0.809], ["Co", "1a", 0.0725, 0.611, 0.6441], ["Co", "1a", 0.5601, 0.6114, 0.6429], ["O", "1a", 0.2084, 0.9223, 0.7202], ["O", "1a", 0.2103, 0.9157, 0.2185], ["O", "1a", 0.3107, 0.6131, 0.8162], ["O", "1a", 0.3143, 0.6094, 0.4739], ["O", "1a", 0.404, 0.3051, 0.065], ["O", "1a", 0.4091, 0.2916, 0.566], ["O", "1a", 0.7107, 0.918, 0.2212], ["O", "1a", 0.7282, 0.9311, 0.7217], ["O", "1a", 0.8115, 0.6118, 0.8172], ["O", "1a", 0.8155, 0.611, 0.4668], ["O", "1a", 0.8972, 0.3001, 0.5657], ["O", "1a", 0.9067, 0.308, 0.0683]], "relaxed_in": "r²SCAN+U (U = 2.3 eV on Co)", "starting_structure": "a guess, made by putting other elements into another crystal's structure, and relaxing or resizing it with learned potentials"}, "ground_state": {"method": "r²SCAN+U", "program": "dft", "energy_above_hull_meV_per_atom": 22, "magnetic_order": "antiferromagnetic"}, "notes_on_the_results": {"notes": ["Electrons: 18.9 mₑ at 8° from [111], 52 at 17° from [1−1−1] and 260 at 10° from [11−1], with a harmonic mean of 39.5. Their density-of-states mass, with all bands and valleys, is 16.2 mₑ. At the edge's own wavevector, the next band of its spin lies 0.36 eV higher. Among the states within 0.1 eV of the edge, that vertical distance falls to about 0.27 eV.", "The gap of these bands, 0.64 eV, is well under HSE06's, 1.79, but HSE06 can overstate the gaps of such compounds, so either may be the nearer.", "The magnetic cell is twice as large as the crystal's primitive cell. That folds the bands, so the next band can be the same one, brought from another wavevector.", "The remaining notes are on the crystal's structure and ground state.", "The crystal's structure is within 0.1 Å of space group C2.", "The crystal's relaxation began in space group C2/m with 19 atoms in the primitive cell, and didn't keep that symmetry."], "on_the_method": {"known_error": "We have no test on magnets or on bands as narrow as its electrons' and holes', whose masses depend strongly on the functional and the U, and whose real carriers often hop as small polarons."}}, "run_times": {"this_property": ["r²SCAN+U single point with band energies, 6 runs (38 atoms, 96 k-points, spin-polarised): from 2.8 min (bands at 61 k-points) to 6.2 min (bands at 289 k-points) on 16 vCPUs (AMD EPYC), summing to 26 min.", "BoltzTraP2, band interpolation and Boltzmann transport (38 atoms, 18 bands, 310 irreducible k-points): 7 s on 4 vCPUs (AMD EPYC).", "Together these used 6.9 vCPU-hours."]}}